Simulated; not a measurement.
{"material": "amorphous SiO₂/largely crystalline HfO₂ with an oxide layer of 50% Ge and 50% Lu", "family": "dipole layers between amorphous silica and largely crystalline hafnia", "design": {"dopant": "Ge", "codopant": "Lu", "share": 50}, "added_cations_1e14_per_cm2": {"Ge": 3.63, "Lu": 3.63}, "method": "Learned potentials made this structure. NEP89 quenched the two films, and PET-MAD relaxed them, and then, with every mass set to 25 u, melted the middle of the stack at 5000 K, held it at 3200 K for 4.5 ps, cooled it to 1400 K in 9 ps and then to 100 K, and relaxed it. r²SCAN at 500 eV (PAW, Γ point, dipole correction) then relaxed it for up to 12 steps, towards 0.12 eV/Å. Atoms tagged 0 stayed where the potentials put them, and those tagged 2 moved as one body. The undoped stacks' and crystalline oxides' values were calculated beforehand in the DFT code, with the same PAW files. A threshold shift is the vacuum step of a blank, which is the same stack with a layer of HfO₂, less this stack's.", "check_against_measurements": "This method missed its check: for six elements, differences between mean shifts were 0.32 V off, where 0.25 was allowed and predicting no change gives 0.44. That supports a large change's direction, and not its size. The other quantities are unchecked. No measured shift was compared for Ge. No measured shift was compared for Lu.", "limits": "There is no silicon channel, gate metal or fixed charge, and the layer was put at the interface by hand. The potentials have no explicit long-range electrostatics. PET-MAD's energies favour large dipoles more than r²SCAN's do, so it probably exaggerates differences between layers. The slab's free faces can set its gap. The melt's height is fixed by an assumed volume for each oxide, which the added thickness mostly repeats.", "note": "This is one small glass. Its step scatters from glass to glass by 0.6 to 1.2 V, depending on the layer, so only the mean of many is a prediction. A state's shares are as the DFT code divides it among the atoms, and another division would give other shares.", "zero_of_the_shifts": "The blank only adds HfO₂ to HfO₂, which should shift nothing, yet its vacuum step lies 0.26 ± 0.05 V from that of the stack with no layer, for an unknown cause. So the zero of these shifts is unsure by about that much, and those from the blank were mostly more negative than the measured ones. This layer's mean shift is negative from the blank and positive from the stack with no layer, so the calculation doesn't show which way it moves a threshold.", "threshold_shift_of_all_cells_V": {"mean": -0.124, "standard_error": 0.075, "cells": 124, "mean_from_the_stack_with_no_layer": 0.142}, "r2SCAN": {"vacuum_step_hafnia_less_silica_eV": -2.143, "slab_gap_eV": 3.111, "highest_filled_state_shares": {"O": 0.91, "Si": 0.04, "Hf": 0.0, "Ge": 0.0, "Lu": 0.05}, "lowest_empty_state_shares": {"O": 0.4, "Si": 0.0, "Hf": 0.6, "Ge": 0.0, "Lu": 0.0}, "threshold_shift_V": 1.347, "largest_force_left_eV_per_angstrom": 0.155, "dopants": {"Ge": {"effective_coordination_number": 3.85, "oxygen_bond_angstrom": 1.747, "share_of_its_oxygens_on_Si": 0.13, "share_of_its_oxygens_on_Hf": 0.53}, "Lu": {"effective_coordination_number": 4.67, "oxygen_bond_angstrom": 2.159, "share_of_its_oxygens_on_Si": 0.24, "share_of_its_oxygens_on_Hf": 0.53}}, "Si_O_Si_bridges": 45, "oxygens_on_one_Si": 6, "O_O_bonds": 0}, "structure_from_the_learned_potentials": {"cell_angstrom": [10.5, 10.5, 29.0], "elements": "O Si O O Si O O O Si O O O Si Si O O Si O O Si Si Si O O O O O O O Si Si O O Si O Si Si O Si O O O O O O O Si O O Si O Si O Si O Si O O O Si O O O Si O O Si Si O O O O O O Hf O O Hf O Hf O Hf O O Hf O O O O O O Hf O O Hf Hf O O Hf O Hf O O O O O O Hf Hf Hf O Hf O Hf Hf O Hf O O O O Hf O O O Hf Hf O O Hf O O O Hf O O Hf O O O Hf O O O Ge Lu O O O O Lu Lu O Lu Ge Ge Ge O O O O O O O O O", "tags": "1110100111100111100000000110110111001101000010001111101001101001000010112221222212112121221121211111221121111122211211221122122112221211122212211111111111111111111111", "positions_angstrom": [[1.499, 2.049, 18.6], [8.264, 0.958, 12.3], [5.902, 6.016, 9.151], [5.727, 4.44, 7.219], [4.188, 8.416, 11.554], [9.86, 3.636, 5.82], [4.069, 10.345, 7.558], [8.474, 9.864, 12.627], [0.625, 1.938, 11.794], [6.888, 3.756, 9.558], [3.147, 7.396, 12.334], [3.89, 1.062, 5.216], [5.192, 7.603, 6.004], [5.536, 1.968, 13.082], [0.904, 4.871, 9.845], [3.213, 5.814, 9.016], [1.625, 6.165, 9.217], [2.062, 2.992, 5.568], [9.553, 6.292, 5.978], [6.739, 4.906, 8.377], [4.602, 10.347, 6.013], [10.162, 10.208, 6.446], [0.714, 2.523, 7.756], [4.682, 3.587, 5.132], [3.867, 2.398, 7.474], [7.384, 7.699, 10.075], [2.045, 1.255, 12.176], [0.279, 1.008, 5.648], [8.722, 2.105, 8.707], [8.394, 8.565, 9.259], [3.622, 2.554, 5.855], [1.536, 7.365, 10.324], [4.76, 1.577, 11.696], [9.463, 8.8, 11.824], [6.201, 0.14, 6.181], [4.479, 6.776, 8.847], [1.45, 7.397, 12.068], [0.408, 1.568, 10.234], [4.22, 1.172, 8.5], [3.198, 1.209, 9.721], [7.399, 4.626, 5.244], [4.439, 8.884, 5.306], [8.222, 4.952, 7.691], [5.248, 6.187, 5.209], [5.838, 1.438, 8.928], [1.017, 6.368, 7.685], [5.783, 4.693, 5.627], [9.318, 7.638, 8.313], [9.109, 7.534, 14.947], [0.229, 4.755, 11.332], [3.415, 9.793, 11.41], [3.352, 0.885, 11.304], [9.762, 1.53, 12.568], [8.778, 4.847, 6.144], [7.082, 1.447, 13.28], [7.301, 9.563, 6.683], [8.658, 9.953, 5.904], [0.891, 3.478, 12.064], [0.535, 8.754, 12.237], [10.303, 7.266, 7.069], [7.649, 1.379, 10.861], [10.142, 0.188, 8.0], [4.367, 7.405, 7.374], [7.265, 2.12, 9.467], [7.586, 9.566, 8.286], [0.325, 8.695, 6.415], [10.347, 1.604, 8.767], [0.586, 2.57, 6.14], [9.166, 4.617, 11.187], [6.732, 8.081, 6.281], [9.39, 9.336, 10.292], [4.537, 7.853, 10.09], [8.683, 9.461, 21.854], [5.184, 6.738, 22.053], [1.684, 8.212, 23.439], [6.919, 0.232, 20.22], [3.426, 1.816, 23.863], [10.43, 0.376, 22.333], [5.177, 4.209, 21.856], [10.43, 5.625, 22.34], [10.193, 2.978, 19.974], [5.186, 8.211, 23.443], [4.525, 7.96, 18.607], [8.64, 0.214, 18.013], [6.932, 0.374, 22.34], [1.545, 7.362, 14.136], [6.929, 1.814, 23.868], [7.098, 8.26, 19.503], [10.434, 9.507, 23.806], [1.682, 6.738, 22.051], [5.755, 6.742, 15.085], [8.678, 4.349, 19.676], [1.68, 1.488, 22.047], [8.776, 7.408, 12.21], [8.678, 2.961, 23.444], [1.52, 9.392, 19.727], [10.159, 8.274, 19.48], [6.838, 5.029, 20.144], [6.295, 4.852, 14.567], [3.59, 5.373, 20.24], [1.678, 2.96, 23.44], [6.937, 9.508, 23.816], [5.522, 3.527, 13.258], [0.505, 7.69, 16.83], [3.433, 7.068, 23.863], [3.477, 2.184, 16.769], [3.423, 10.395, 20.185], [5.105, 3.929, 19.809], [9.96, 1.745, 18.376], [0.254, 6.645, 18.447], [10.43, 1.813, 23.864], [3.431, 5.625, 22.338], [8.682, 6.738, 22.052], [3.444, 1.372, 18.601], [1.557, 3.771, 19.8], [8.68, 1.491, 22.051], [3.729, 9.026, 17.001], [2.289, 10.055, 17.905], [3.436, 9.51, 23.814], [10.435, 7.065, 23.867], [4.598, 4.65, 17.915], [8.585, 9.535, 19.678], [5.189, 9.458, 21.858], [5.182, 1.487, 22.054], [8.103, 2.759, 18.612], [8.684, 8.212, 23.441], [6.931, 5.623, 22.341], [10.414, 5.469, 20.229], [3.821, 9.063, 15.002], [3.431, 0.374, 22.337], [6.921, 4.256, 23.817], [1.688, 9.459, 21.853], [1.692, 5.095, 18.272], [5.178, 2.962, 23.442], [0.352, 5.284, 15.563], [10.449, 0.215, 20.092], [5.478, 9.346, 19.754], [8.672, 4.21, 21.859], [6.935, 7.064, 23.868], [1.678, 4.209, 21.857], [3.406, 6.265, 18.411], [10.423, 4.256, 23.814], [3.426, 4.259, 23.814], [3.341, 2.818, 20.077], [0.211, 7.044, 15.209], [7.383, 7.832, 13.941], [6.093, 3.04, 16.13], [5.075, 10.373, 17.895], [8.135, 4.594, 15.242], [4.115, 4.707, 15.192], [6.776, 1.448, 17.472], [3.622, 6.766, 14.596], [6.616, 9.577, 15.06], [7.611, 5.938, 11.149], [9.509, 4.411, 16.235], [5.179, 9.837, 14.194], [4.446, 3.554, 16.441], [3.154, 7.131, 16.619], [9.954, 2.782, 16.674], [5.373, 8.747, 12.681], [5.386, 2.217, 18.854], [6.682, 5.919, 12.94], [9.239, 5.275, 17.87], [4.7, 1.013, 14.135], [0.744, 5.962, 12.274], [2.012, 7.523, 19.268]]}, "structure_after_r2SCAN": {"cell_angstrom": [10.5, 10.5, 29.0], "elements": "O Si O O Si O O O Si O O O Si Si O O Si O O Si Si Si O O O O O O O Si Si O O Si O Si Si O Si O O O O O O O Si O O Si O Si O Si O Si O O O Si O O O Si O O Si Si O O O O O O Hf O O Hf O Hf O Hf O O Hf O O O O O O Hf O O Hf Hf O O Hf O Hf O O O O O O Hf Hf Hf O Hf O Hf Hf O Hf O O O O Hf O O O Hf Hf O O Hf O O O Hf O O Hf O O O Hf O O O Ge Lu O O O O Lu Lu O Lu Ge Ge Ge O O O O O O O O O", "tags": "1110100111100111100000000110110111001101000010001111101001101001000010112221222212112121221121211111221121111122211211221122122112221211122212211111111111111111111111", "positions_angstrom": [[0.874, 2.025, 19.11], [8.177, 1.032, 12.363], [5.88, 6.008, 9.134], [5.727, 4.44, 7.219], [4.034, 8.374, 11.644], [9.86, 3.636, 5.82], [4.069, 10.345, 7.558], [8.402, 9.948, 12.694], [0.57, 1.955, 11.81], [6.874, 3.759, 9.562], [2.87, 7.469, 12.418], [3.89, 1.062, 5.216], [5.192, 7.603, 6.004], [5.37, 1.836, 13.251], [0.91, 4.867, 9.848], [3.216, 5.792, 8.993], [1.634, 6.119, 9.16], [2.062, 2.992, 5.568], [9.553, 6.292, 5.978], [6.739, 4.906, 8.377], [4.602, 10.347, 6.013], [10.162, 10.208, 6.446], [0.714, 2.523, 7.756], [4.682, 3.587, 5.132], [3.867, 2.398, 7.474], [7.392, 7.593, 10.061], [1.976, 1.233, 12.181], [0.279, 1.008, 5.648], [8.711, 2.091, 8.727], [8.36, 8.526, 9.262], [3.622, 2.554, 5.855], [1.482, 7.412, 10.165], [4.687, 1.491, 11.807], [9.293, 8.814, 11.916], [6.201, 0.14, 6.181], [4.479, 6.776, 8.847], [1.315, 7.437, 11.8], [0.372, 1.574, 10.249], [4.22, 1.172, 8.5], [3.203, 1.236, 9.731], [7.399, 4.626, 5.244], [4.439, 8.884, 5.306], [8.222, 4.952, 7.691], [5.248, 6.187, 5.209], [5.832, 1.436, 8.937], [1.017, 6.368, 7.685], [5.783, 4.693, 5.627], [9.318, 7.638, 8.313], [8.737, 7.295, 15.311], [0.199, 4.763, 11.316], [3.322, 9.756, 11.329], [3.287, 0.856, 11.308], [9.69, 1.608, 12.59], [8.778, 4.847, 6.144], [6.981, 1.522, 13.344], [7.301, 9.563, 6.683], [8.658, 9.953, 5.904], [0.868, 3.502, 12.062], [0.398, 8.691, 12.258], [10.303, 7.266, 7.069], [7.59, 1.426, 10.908], [10.142, 0.188, 8.0], [4.367, 7.405, 7.374], [7.252, 2.122, 9.483], [7.586, 9.566, 8.286], [0.325, 8.695, 6.415], [10.347, 1.604, 8.767], [0.586, 2.57, 6.14], [9.135, 4.641, 11.154], [6.732, 8.081, 6.281], [9.281, 9.294, 10.363], [4.47, 7.73, 10.22], [8.045, 9.433, 22.361], [4.545, 6.711, 22.56], [1.046, 8.185, 23.946], [6.285, 0.22, 20.733], [2.787, 1.789, 24.37], [9.792, 0.348, 22.84], [4.538, 4.181, 22.363], [9.792, 5.597, 22.847], [9.596, 2.976, 20.509], [4.547, 8.184, 23.95], [3.847, 8.002, 19.119], [8.03, 0.16, 18.56], [6.293, 0.347, 22.847], [1.167, 7.144, 14.691], [6.291, 1.786, 24.375], [6.43, 8.249, 20.014], [9.795, 9.48, 24.313], [1.043, 6.71, 22.558], [5.363, 6.686, 15.035], [8.059, 4.327, 20.195], [1.042, 1.461, 22.554], [8.564, 7.456, 12.371], [8.039, 2.933, 23.951], [0.924, 9.377, 20.193], [9.53, 8.278, 19.902], [6.22, 5.016, 20.669], [5.904, 4.774, 14.758], [2.981, 5.381, 20.726], [1.04, 2.932, 23.947], [6.298, 9.48, 24.323], [5.115, 3.349, 13.611], [0.038, 7.507, 17.304], [2.795, 7.04, 24.37], [2.889, 2.304, 17.276], [2.795, 10.404, 20.685], [4.48, 3.938, 20.295], [9.342, 1.692, 18.948], [-0.37, 6.61, 18.954], [9.792, 1.786, 24.371], [2.793, 5.597, 22.845], [8.044, 6.711, 22.559], [2.818, 1.392, 19.042], [0.949, 3.763, 20.3], [8.042, 1.464, 22.558], [3.192, 9.016, 17.413], [1.726, 10.017, 18.365], [2.797, 9.483, 24.321], [9.796, 7.038, 24.374], [4.041, 4.671, 18.387], [7.944, 9.478, 20.195], [4.55, 9.431, 22.365], [4.543, 1.46, 22.561], [7.482, 2.699, 19.236], [8.046, 8.184, 23.948], [6.292, 5.596, 22.848], [9.783, 5.465, 20.748], [3.599, 9.018, 15.42], [2.792, 0.347, 22.844], [6.283, 4.229, 24.324], [1.049, 9.432, 22.36], [1.094, 5.082, 18.782], [4.539, 2.935, 23.949], [-0.158, 5.052, 16.068], [9.827, 0.184, 20.626], [4.824, 9.36, 20.25], [8.034, 4.183, 22.366], [6.297, 7.037, 24.375], [1.04, 4.182, 22.364], [2.786, 6.263, 18.868], [9.785, 4.229, 24.32], [2.788, 4.232, 24.321], [2.72, 2.82, 20.554], [-0.178, 6.814, 15.678], [7.169, 7.657, 14.117], [5.574, 2.895, 16.655], [4.49, 10.36, 18.352], [7.561, 4.514, 15.774], [3.767, 4.691, 15.58], [6.198, 1.418, 18.056], [3.188, 6.729, 14.952], [6.452, 9.4, 15.2], [7.525, 5.887, 11.276], [8.936, 4.306, 16.751], [4.957, 9.64, 14.456], [3.99, 3.574, 16.88], [2.802, 7.082, 17.037], [9.265, 2.663, 17.227], [5.125, 8.666, 12.857], [4.757, 2.205, 19.381], [6.699, 5.634, 13.154], [8.656, 5.197, 18.372], [4.566, 0.817, 14.256], [0.674, 6.03, 12.209], [1.382, 7.5, 19.786]]}, "run_times": ["melt and quench of 2 cells with the learned potential PET-MAD, 64 runs (166 atoms): 2,081 to 5,269 s each on 4 vCPUs (AMD EPYC, Intel Xeon).", "r²SCAN relaxation, 128 runs (166 atoms): 111 to 739 s each on 16 vCPUs (AMD EPYC, Intel Xeon).", "HSE06 single point, 4 runs (166 atoms): 415 to 2,049 s each on 16 vCPUs (AMD EPYC, Intel Xeon)."]}